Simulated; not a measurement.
{"formula": "Ta2NiSe6", "space_group": "C2/m", "property": "Bader charges", "method": {"name": "r²SCAN+rVV10, with Bader's analysis of the density", "program": "our DFT code", "known_error": "In our tests on over 100 crystals, our DFT code's and VASP's mean charges of an element differed by 0.01 e in the median, and by about 0.3 e at most, in perchlorates, where our DFT code's match a calculation with all the electrons."}, "notes": ["Sites are numbered by element in the order of the structure's list, and are given only where an element's atoms differ by 0.05 e or more.", "A Bader charge is not an oxidation state: in a salt it's usually smaller, and in an alloy it also counts how the atoms share the space.", "Our own script averages the atoms' charges, and gives any maximum of the density on a bond between two like atoms of a non-metal or metalloid to those atoms.", "Electrons between the atoms, as in an electride, count as an atom's unless the density has a maximum there.", "The values leave out spin–orbit coupling."], "values": {"mean_charges_e": {"Ni": 0.35, "Ta": 1.82, "Se": -0.66}, "charges_of_unlike_sites_e": {"Se1": -0.62, "Se2": -0.64, "Se3": -0.73}, "mean_basin_volumes_Å3": {"Ni": 13.3, "Ta": 13.1, "Se": 26.2}}, "structure": {"cell": {"a": 12.641, "b": 3.394, "c": 10.414, "beta": 118.27}, "sites": [["Ni", "2a", 0, 0, 0], ["Ta", "4i", 0.3218, 0, 0.7128], ["Se", "4i", 0.0037, 0, 0.2255], ["Se", "4i", 0.2077, 0, 0.1184], ["Se", "4i", 0.3411, 0, 0.4621]], "relaxed_in": "r²SCAN+rVV10", "starting_structure": "a calculated one from the Alexandria database"}, "ground_state": {"method": "r²SCAN+rVV10", "program": "our DFT code", "energy_above_hull_meV_per_atom": 10, "magnetic_order": "none"}, "run_times": {"this_property": ["Our DFT code, r²SCAN+rVV10 single point with Bader charges (9 atoms, 480 k-points): 20 s on 16 vCPUs (AMD EPYC)."]}}